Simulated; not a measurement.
{"formula": "YbAlO3", "space_group": "Pnma", "property": "electric field gradients and quadrupole couplings", "method": {"name": "r²SCAN", "program": "dft", "known_error": "In our tests on 74 crystals, none a known magnet or with a U, 83 quadrupole couplings lay typically 10% from the measured ones, but small ones can be far off, and in four salts with nearly degenerate d orbitals Fe's Mössbauer splittings were mostly 1.6 to 3 times too large."}, "notes": ["The gradients are for atoms at rest. Vzz is the tensor's principal value of largest size. A coupling is the size of eQVzz/h, for the isotope's tabulated quadrupole moment Q (Stone, IAEA, INDC(NDS)-0833, 2021). A site's number counts its element's sites in the structure's order.", "Spin–orbit coupling is left out, which can move the gradients at and beside Yb. In our tests it moved some heavy elements' by next to nothing, and Bi's in Bi₂Se₃ by over half.", "The gradients are those of the magnetic state, whose order, uneven filling of the orbitals or slight distortion can give a site a gradient or an asymmetry that the structure's symmetry forbids. Where it makes a site's atoms differ, the largest is given. An NQR line leaves out the hyperfine field of that order, which would split it.", "The remaining notes are on the crystal's structure and ground state.", "r²SCAN binds trivalent Yb too weakly, by about 0.6 eV for each Yb atom beyond its usual error, and divalent YbCl₂ by 0.4, in our tests against measurement. It also puts Yb's filled 4f levels too high, which narrows the gap of a compound of divalent Yb or closes it.", "Beside the open 4f shell of trivalent Ce, Eu or Yb, the gap in r²SCAN usually opens at the 4f levels, and was 4 to 8 times too narrow in our tests on five oxides.", "With spin–orbit coupling a gap in r²SCAN is usually too narrow, so it needn't be nearer the real one than the gap without.", "r²SCAN can choose the wrong magnetic order, or give one to a crystal that really has none."], "caution": "The crystal's structure or ground state is in some doubt; see the notes after the results.", "values": {"sites": {"Yb": {"Vzz_1e21_V_per_m2": null}, "Al": {"Vzz_1e21_V_per_m2": 0.53, "asymmetry": 0.39, "Vzz_axis": "towards a neighbouring O", "isotope": "27Al", "quadrupole_coupling_size_MHz": 1.87, "highest_NQR_line_MHz": 0.547}, "O1": {"Vzz_1e21_V_per_m2": 2.41, "asymmetry": 0.7, "isotope": "17O", "quadrupole_coupling_size_MHz": 1.49, "highest_NQR_line_MHz": 0.415}, "O2": {"Vzz_1e21_V_per_m2": -2.73, "asymmetry": 0.77, "isotope": "17O", "quadrupole_coupling_size_MHz": 1.69, "highest_NQR_line_MHz": 0.465}}}, "structure": {"cell": {"a": 5.31, "b": 7.311, "c": 5.131}, "sites": [["Yb", "4c", 0.0567, 0.25, 0.4901], ["Al", "4a", 0, 0, 0], ["O", "4c", 0.474, 0.25, 0.5894], ["O", "8d", 0.1991, 0.5457, 0.6988]], "relaxed_in": "r²SCAN", "starting_structure": "a calculated one from the Materials Project"}, "ground_state": {"method": "r²SCAN", "program": "dft", "energy_above_hull_meV_per_atom": 23, "magnetic_order": "ferromagnetic", "kind_of_order_is_decided_in_this_method": false}, "notes_on_the_results": {"notes": ["In 10²¹ V/m², Vzz comes out as −17.1 (asymmetry 0.02) at Yb. That isn't given as a value, since the f shell may be partly filled, and this calculation can't be relied on for which of its orbitals are filled.", "By Löwdin's projections, Al's p orbital along the axis of Vzz holds 0.43 electrons, and the two across it 0.44 each on average. These counts move charge from anions to cations, so they compare only between sites with like neighbours, and to about 0.03 electron. In our tests an imbalance of under 0.2 electron followed the gradient poorly.", "The remaining notes are on the crystal's structure and ground state.", "Learned potentials relaxed some other structures of this formula and put them higher, and DFT didn't calculate them, so one may still be lower.", "The magnetic order is undecided, since the lowest states are too close to rank with confidence.", "The gap depends on the order: in r²SCAN and on the same k-points, another state, with opposed spins and no net moment, has a gap that is 0.05 eV wider."]}, "run_times": {"this_property": ["r²SCAN single point with electric field gradients (20 atoms, 192 k-points, spin-polarised): 47 s on 16 vCPUs (AMD EPYC).", "r²SCAN single point (20 atoms, 192 k-points, spin-polarised): 51 s on 16 vCPUs (AMD EPYC).", "Together these used 26 vCPU-minutes."]}}